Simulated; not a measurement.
{"formula": "Cs2PSe5", "space_group": "P-1", "property": "electric field gradients and quadrupole couplings", "method": {"name": "r²SCAN+rVV10", "program": "dft", "known_error": "In our tests on 74 crystals, 83 quadrupole couplings of various elements lay typically 10% from the measured ones, and within 25% four times in five, though small ones can be far off."}, "notes": ["The gradients are for atoms at rest. Vzz is the tensor's principal value of largest size. A coupling is the size of eQVzz/h, for the isotope's tabulated quadrupole moment Q (Stone, IAEA, INDC(NDS)-0833, 2021). A site's number counts its element's sites in the structure's order.", "The remaining notes are on the crystal's structure and ground state.", "The gap in r²SCAN+rVV10 is typically 20 to 30% too narrow, by our tests."], "caution": "Some of these results are doubtful; see the notes after them.", "values": {"sites": {"Cs1": {"Vzz_1e21_V_per_m2": -3.39, "asymmetry": 0.78, "Vzz_axis": "at 64° to its shortest bond (to Se)", "isotope": "133Cs", "quadrupole_coupling_size_MHz": 0.281, "highest_NQR_line_MHz": 0.056}, "Cs2": {"Vzz_1e21_V_per_m2": 3.4, "asymmetry": 0.72, "Vzz_axis": "towards a neighbouring Se", "isotope": "133Cs", "quadrupole_coupling_size_MHz": 0.282, "highest_NQR_line_MHz": 0.057}, "P": {"Vzz_1e21_V_per_m2": 3.23, "asymmetry": 0.47}, "Se1": {"Vzz_1e21_V_per_m2": 48.0, "asymmetry": 0.1}, "Se2": {"Vzz_1e21_V_per_m2": 45.3, "asymmetry": 0.24}, "Se3": {"Vzz_1e21_V_per_m2": 48.5, "asymmetry": 0.12}, "Se4": {"Vzz_1e21_V_per_m2": -61.4, "asymmetry": 0.34}, "Se5": {"Vzz_1e21_V_per_m2": -50.8, "asymmetry": 0.83}}}, "structure": {"cell": {"a": 7.371, "b": 7.434, "c": 10.161, "alpha": 85.92, "beta": 88.45, "gamma": 86.04}, "sites": [["Cs", "2i", 0.1954, 0.3562, 0.361], ["Cs", "2i", 0.2176, 0.7789, 0.9676], ["P", "2i", 0.2514, 0.2886, 0.7799], ["Se", "2i", 0.0198, 0.1648, 0.7061], ["Se", "2i", 0.2708, 0.276, 0.9956], ["Se", "2i", 0.3069, 0.5421, 0.6732], ["Se", "2i", 0.4006, 0.8936, 0.4586], ["Se", "2i", 0.4897, 0.908, 0.2383]], "relaxed_in": "r²SCAN+rVV10", "starting_structure": "a calculated one from the Materials Project"}, "ground_state": {"method": "r²SCAN+rVV10", "program": "dft", "energy_above_hull_meV_per_atom": 1, "magnetic_order": "none"}, "notes_on_the_results": {"notes": ["Where the asymmetry is near 1, Vzz's sign and axis say little."]}, "run_times": {"this_property": ["r²SCAN+rVV10 single point with electric field gradients (16 atoms, 75 k-points): 15 s on 16 vCPUs (AMD EPYC)."]}}